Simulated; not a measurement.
{"film": "amorphous Hf₂Si₂O₅N₂", "guest": "Sn", "method": "Plane-wave PAW DFT in our DFT code, at Γ, in fixed periodic cells with one added atom of the guest. Many starts were proposed by a learned potential, and r²SCAN found every structure here, with a cutoff of 330 eV, coarse grids and a held total spin. Energies are single points at those structures, with a free spin and the program's search for lower electronic states, in r²SCAN, r²SCAN+rVV10 and PBEsol at 570 eV, and in HSE06 and DD-PBE0 at 510 eV. (The cutoffs are smooth, and the program's warnings quote their upper ends, 10% higher.) Another method may prefer another site, spin or path than r²SCAN's. DD-PBE0 is PBE0 with 1/ε∞ of exact exchange, here 0.27. A full shell with a wide gap was tested for a magnetic state only in r²SCAN. There is no spin–orbit coupling, and no thermal or zero-point term. A cell's highest filled and lowest empty Kohn–Sham levels are given where they lie at the guest, shifted for its images, which can put them outside the gap.", "cells": "The film is modelled by 6 periodic cells, with no surface, which were chosen from 12 for a low energy, a wide gap and few dangling bonds. First the learned potential PET-MAD-S 1.6 quenched them from the melt at a median rate of about 70 K/ps, with springs to keep hot anions from pairing. r²SCAN, in an earlier build of our DFT code, then aged each by keeping whichever of over 100 local disturbances lowered it, and r²SCAN+rVV10 relaxed it to zero stress. This record uses 2 of them.", "check_against_measurements": "We found no measured energy of solution or charge level to check these against. Ten ions' bonds in silica, two silicate glasses and As₂Se₃ were a mean of 3.7% from those in X-ray absorption, and mostly too long, which missed our mark of 3%. The measured ions have compensating charges nearby, which these lack, and six are in a glass of another composition.", "known_errors": "Cells scatter by a median 0.14 eV, and in 10 trials another seed's first search moved the stablest energy by a mean of 0.15 eV (each about 6% of a typical one), and at worst by 0.65 eV. In cells four times as large, 9 energies at charge +1 moved by a mean of 0.02 eV (about 1%), 16 at +2 by 0.10 eV (2%), and 10 at higher charges by 0.25 eV (5%), and at worst by 0.53 eV. About a tenth of charged sites have a potential that is centred away from the guest, and can be further off. VASP's r²SCAN, at the same structures, differed from 21 energies of solution by a mean of 0.04 eV (1.5%). A search twice as hard found a site over 0.1 eV lower for 16 of 81 charges, and ended that much higher for 3. Real films have rarer and deeper sites, and other defects, than a few small cells do, and their density may differ.", "film_alone": {"atoms_in_a_cell": {"Hf": 20, "N": 20, "O": 50, "Si": 20}, "density_g_per_cm3": 6.31, "r²SCAN_permittivity_at_Γ_as_a_median_of_three_cells": {"static": 11.9, "optical": 3.76}, "gap_at_Γ_eV": {"r²SCAN": 3.48, "r²SCAN+rVV10": 3.44, "PBEsol": 3.03, "HSE06": 4.38, "DD-PBE0": 5.3}}, "definitions": "An energy of solution is that of moving one atom from its own crystal (white (β) Sn, relaxed in each semilocal method on a dense mesh), or from the vacuum, to the lowest site found in a cell. Any electrons go to or from the middle of that method's gap. A real contact sets another Fermi level, and each eV higher adds the charge × 1 eV, so a negative energy needn't mean that the metal dissolves. A charge is the whole cell's, and needn't be the guest's oxidation state. Its images are corrected by Kumagai and Oba's scheme. Charges from 0 to +4 were tried. A learned potential relaxed over 100 starts in a cell, in its voids and its bonds, and at each charge r²SCAN relaxed the lowest few and some others. The guest replaces no atom, so a slow reaction with the film could end lower. A charge has values only if r²SCAN leaves no loose electron, hole or spin in the film in at least half of the cells, though the film's own bonds may take up or give a pair of electrons. A level under 0 or over the gap lies in a band. Two of the film's atoms count as bonded up to 0.33 Å over their covalent radii's sum, unless both are Si, Ge, B or P and they share two or more N, O or C neighbours. A bond is listed as broken or made only if their distance also changes by over 0.5 Å, and a metal's contacts with metals, Si or Ge aren't listed.", "stablest_charge_at_mid-gap": {"r²SCAN": "+2", "r²SCAN+rVV10": "+2", "PBEsol": "+2", "HSE06": "+2", "DD-PBE0": "+2"}, "its_mean_energy_of_solution_eV": {"from_its_crystal": {"r²SCAN+rVV10": 0.64, "PBEsol": 0.74}, "from_the_free_atom": {"r²SCAN": -2.21, "r²SCAN+rVV10": -2.74, "PBEsol": -2.83, "HSE06": -2.25, "DD-PBE0": -2.32}}, "references'_moments_μB": {"the_free_atom": 2.0}, "mean_charge_levels_over_the_valence_edge_eV": {"r²SCAN": {"+4/+2": 0.31, "+2/0": 2.38}, "r²SCAN+rVV10": {"+4/+2": 0.31, "+2/0": 2.35}, "PBEsol": {"+4/+2": 0.11, "+2/0": 2.09}, "HSE06": {"+4/+2": 0.91, "+2/0": 3.02}, "DD-PBE0": {"+4/+2": 1.4, "+2/0": 3.51}}, "methods_agree_on": {"the_stablest_charge": true, "the_sign_from_its_crystal": true, "the_sign_from_the_free_atom": true}, "by_charge": {"0": {"mean_from_its_crystal_eV": {"r²SCAN": 2.19, "r²SCAN+rVV10": 1.9, "PBEsol": 1.9}, "mean_from_the_free_atom_eV": {"r²SCAN": -0.93, "r²SCAN+rVV10": -1.49, "PBEsol": -1.66, "HSE06": -0.58, "DD-PBE0": -0.59}, "r²SCAN_lowest_sites": {"cell 1": {"from_its_crystal_eV": 2.77, "film's_bonds_changed": "none", "neighbours_Å": "O 2.23, O 2.56, N 2.67, Hf 2.99", "guest's_Bader_charge_e": 0.51, "cell's_moment_μB": 0, "highest_filled_level": {"over_the_film's_valence_edge_eV": 1.55, "share_on_the_guest": 0.34}, "atoms_within_3.6_Å_of_the_guest_xyz": "O -0.19 1.82 -1.28; O -0.14 -2.07 1.51; N -1.75 -1.94 -0.55; Si -0.82 2.56 0.13; O 2.70 0.19 -1.01; N 2.26 -0.12 1.94; Hf 1.88 -1.45 -1.82; O -0.15 0.36 3.15; N -1.44 -0.21 -2.88; Si -1.53 -1.79 -2.24; O 1.76 -2.73 -0.27; O -3.21 0.19 -0.55; Hf -0.23 -3.25 -0.14; Si -3.08 -1.22 0.24; O -1.08 2.66 1.79; Si 1.41 0.80 3.04; O -2.77 -0.88 1.87; O -0.03 -2.69 -2.24; Hf 2.05 -2.22 1.78"}, "cell 2": {"from_its_crystal_eV": 1.62, "film's_bonds_changed": {"broken": {"Hf–O": 1}, "made": {"Hf–O": 1}}, "neighbours_Å": "O 2.22, O 2.35, Hf 2.95, Hf 2.98", "guest's_Bader_charge_e": 0.47, "cell's_moment_μB": 0, "highest_filled_level": {"over_the_film's_valence_edge_eV": 1.95, "share_on_the_guest": 0.39}, "atoms_within_3.6_Å_of_the_guest_xyz": "O -0.26 1.56 1.57; O -1.78 0.91 -1.25; O 0.20 2.57 -0.77; O 2.43 -0.76 0.94; Hf 2.68 0.22 -1.21; Hf 1.23 -2.35 1.37; O 2.39 1.94 0.30; Si -1.15 2.44 -1.56; N -0.79 -0.62 -3.10; Si -2.32 -0.33 -2.28; O 0.30 -2.89 -1.65; Si -1.43 1.41 2.70; N -2.23 -1.95 -1.64; Hf 0.93 3.29 1.06; O -2.80 0.98 2.02"}}}, "+1": {"mean_from_its_crystal_eV": {"r²SCAN": 1.65, "r²SCAN+rVV10": 1.34, "PBEsol": 1.45}, "mean_from_the_free_atom_eV": {"r²SCAN": -1.48, "r²SCAN+rVV10": -2.05, "PBEsol": -2.11, "HSE06": -1.26, "DD-PBE0": -1.31}, "r²SCAN_lowest_sites": {"cell 1": {"from_its_crystal_eV": 2.39, "charge_correction_in_that_eV": 0.15, "film's_bonds_changed": "none", "neighbours_Å": "O 2.18, O 2.47, N 2.59, Hf 3.08", "guest's_Bader_charge_e": 0.9, "cell's_moment_μB": 1.0, "guest's_Hirshfeld_moment_μB": 0.44, "highest_filled_level": {"over_the_film's_valence_edge_eV": 1.32, "share_on_the_guest": 0.41}, "lowest_empty_level": {"over_the_film's_valence_edge_eV": 2.54, "share_on_the_guest": 0.37}}, "cell 2": {"from_its_crystal_eV": 0.9, "charge_correction_in_that_eV": 0.12, "film's_bonds_changed": {"broken": {"Hf–O": 2}, "made": {"Hf–O": 2}}, "neighbours_Å": "O 2.14, O 2.23, O 2.29, O 2.51, Hf 3.08", "guest's_Bader_charge_e": 1.0, "cell's_moment_μB": 1.0, "guest's_Hirshfeld_moment_μB": 0.35, "highest_filled_level": {"over_the_film's_valence_edge_eV": 1.55, "share_on_the_guest": 0.34}, "lowest_empty_level": {"over_the_film's_valence_edge_eV": 2.76, "share_on_the_guest": 0.3}, "atoms_within_3.6_Å_of_the_guest_xyz": "O -0.51 1.96 -0.70; O 1.66 1.44 0.41; O -0.76 1.27 1.75; O 2.01 -1.34 0.66; O -2.50 0.43 -1.38; Hf 2.58 -0.63 -1.55; Si -1.84 1.90 -1.60; Hf 0.64 -2.78 1.23; Hf 0.30 2.98 1.16; Si -2.03 0.98 2.72"}}}, "+2": {"mean_from_its_crystal_eV": {"r²SCAN+rVV10": 0.64, "PBEsol": 0.74}, "mean_from_the_free_atom_eV": {"r²SCAN": -2.21, "r²SCAN+rVV10": -2.74, "PBEsol": -2.83, "HSE06": -2.25, "DD-PBE0": -2.32}, "r²SCAN_lowest_sites": {"cell 1": {"charge_correction_in_that_eV": 0.4, "film's_bonds_changed": {"broken": {"Hf–O": 9, "Hf–N": 1}, "made": {"Hf–O": 8, "Hf–N": 2}}, "neighbours_Å": "O 2.05, O 2.09, O 2.52, O 2.64", "guest's_Bader_charge_e": 1.49, "cell's_moment_μB": 0, "atoms_within_3.6_Å_of_the_guest_xyz": "O 0.24 1.80 0.94; O -0.82 -0.85 1.72; O -1.14 1.39 -1.77; O 2.54 0.29 -0.67; O -2.63 -1.21 -0.49; O 1.58 -0.05 2.62; Si 2.16 0.86 -2.13; O 1.15 -0.05 -3.03; O 2.24 -2.25 0.99; O 1.27 2.28 -2.07; N 0.37 -3.20 -1.11; Hf -2.67 -1.56 1.72; O -0.83 -1.76 -2.99; Hf 1.49 1.92 2.65"}, "cell 2": {"from_its_crystal_eV": 0.39, "charge_correction_in_that_eV": 0.49, "film's_bonds_changed": {"broken": {"Hf–O": 3, "Si–N": 1}, "made": {"Hf–O": 1, "Si–O": 1}}, "neighbours_Å": "N 2.23, N 2.41, N 2.49", "guest's_Bader_charge_e": 1.28, "cell's_moment_μB": 0, "highest_filled_level": {"over_the_film's_valence_edge_eV": -0.4, "share_on_the_guest": 0.13}, "atoms_within_3.6_Å_of_the_guest_xyz": "N 1.78 -0.71 1.13; N -1.58 -0.66 1.70; N 1.21 2.01 0.83; O -1.67 2.08 0.81; Si 3.11 -0.45 0.15; Si -0.51 -0.91 3.00; O 0.40 0.43 3.17; O 1.55 0.32 -2.86; Si 1.23 1.65 2.55; Si 1.69 -2.31 1.78; N 2.90 -1.41 -1.25; O -1.16 -3.26 0.19; O 3.35 1.07 -0.50; O -0.71 3.32 -1.18"}}}, "+3": {"mean_from_its_crystal_eV": {"r²SCAN": 2.62, "r²SCAN+rVV10": 2.31, "PBEsol": 2.35}, "mean_from_the_free_atom_eV": {"r²SCAN": -0.51, "r²SCAN+rVV10": -1.08, "PBEsol": -1.22, "HSE06": -0.56, "DD-PBE0": -0.63}, "r²SCAN_lowest_sites": {"cell 1": {"from_its_crystal_eV": 2.98, "charge_correction_in_that_eV": 0.89, "film's_bonds_changed": {"broken": {"Hf–O": 5, "Hf–N": 1}, "made": {"Hf–O": 5, "Hf–N": 1}}, "neighbours_Å": "O 2.14, O 2.20, N 2.22, N 2.23", "guest's_Bader_charge_e": 1.87, "cell's_moment_μB": 1.0, "guest's_Hirshfeld_moment_μB": 0.36, "highest_filled_level": {"over_the_film's_valence_edge_eV": 0.48, "share_on_the_guest": 0.34}, "lowest_empty_level": {"over_the_film's_valence_edge_eV": 1.32, "share_on_the_guest": 0.33}}, "cell 2": {"from_its_crystal_eV": 2.27, "charge_correction_in_that_eV": 1.13, "film's_bonds_changed": {"broken": {"Hf–O": 3, "Si–N": 1}, "made": {"Hf–O": 1, "Si–O": 1}}, "neighbours_Å": "N 2.34, N 2.35, N 2.46, O 2.49", "guest's_Bader_charge_e": 1.35, "cell's_moment_μB": 1.0, "guest's_Hirshfeld_moment_μB": 0.03, "lowest_empty_level": {"over_the_film's_valence_edge_eV": -0.01, "share_on_the_guest": 0.04}}}}, "+4": {"mean_from_its_crystal_eV": {"r²SCAN": 3.78, "r²SCAN+rVV10": 3.46, "PBEsol": 3.56}, "mean_from_the_free_atom_eV": {"r²SCAN": 0.65, "r²SCAN+rVV10": 0.07, "PBEsol": -0.01, "HSE06": 0.31, "DD-PBE0": 0.18}, "r²SCAN_lowest_sites": {"cell 1": {"from_its_crystal_eV": 3.76, "charge_correction_in_that_eV": 1.75, "film's_bonds_changed": {"broken": {"Hf–O": 4, "Hf–N": 1}, "made": {"Hf–O": 5, "Hf–N": 1}}, "neighbours_Å": "O 1.98, N 2.05, O 2.05, N 2.08", "guest's_Bader_charge_e": 2.34, "cell's_moment_μB": 0, "lowest_empty_level": {"over_the_film's_valence_edge_eV": 1.63, "share_on_the_guest": 0.28}, "atoms_within_3.6_Å_of_the_guest_xyz": "O 1.11 -1.33 0.95; N 0.72 1.92 -0.04; O -1.62 -0.14 1.24; N -1.13 0.01 -1.74; O -0.04 -2.46 -1.41; Si -1.45 -1.74 -1.92; O 1.44 0.96 2.44; O 2.15 -0.99 -2.05; Si -0.18 3.03 0.89; O -1.21 2.30 1.94; Si -0.82 1.43 -2.82; Hf 2.68 1.69 0.91; Hf -3.31 0.00 -0.33; Si -2.23 1.01 2.29; O 0.88 1.18 -3.07; O 2.97 1.32 -1.09; O -2.79 1.84 -0.86; N -2.71 -2.03 -0.84"}, "cell 2": {"from_its_crystal_eV": 3.8, "charge_correction_in_that_eV": 1.72, "film's_bonds_changed": {"broken": {"Hf–O": 2, "Hf–N": 1, "Si–N": 1}, "made": {"Si–O": 1}}, "neighbours_Å": "O 2.00, N 2.02, O 2.02, O 2.03, O 2.17, O 2.27", "guest's_Bader_charge_e": 2.54, "cell's_moment_μB": 0, "atoms_within_3.6_Å_of_the_guest_xyz": "O 0.29 1.13 -1.62; N -0.60 -0.84 1.74; O -0.99 1.66 0.61; O 0.87 -1.31 -1.28; O -1.95 -0.31 -0.89; O 2.02 0.38 0.96; Si 0.98 -2.75 -0.52; Hf -1.36 1.03 2.49; Si 1.97 1.83 1.77; Hf -2.79 1.58 -0.44; Hf 1.50 0.00 -2.93; O 2.02 -2.56 0.69; O -0.49 -3.35 -0.11; N 0.59 1.97 2.75; Si -0.01 -1.48 3.16; O 1.76 3.00 0.57; O -3.21 0.68 1.47"}}}}, "run_times": ["the guest's starting places, by geometry alone, 2 runs: 12 to 13 s each on 4 vCPUs (AMD EPYC 9755).", "relaxations with a learned potential, and not DFT, 20 runs (111 atoms): 6 to 43 s each on one shared H100.", "relaxations at each charge, in r²SCAN at the searches' cutoff, in our DFT code, 2 runs (111 atoms): 151 to 155 s each on one H100.", "single points in r²SCAN, then r²SCAN+rVV10, then PBEsol, with the search for lower states, in our DFT code, 12 runs (110 to 111 atoms): 100 to 698 s each on 8 vCPUs (AMD EPYC, AMD EPYC 9755).", "single points in HSE06, then DD-PBE0, with the search for lower states, in our DFT code, 2 runs (110 atoms): 17 to 23 s each on one H200.", "relaxations at each charge, in r²SCAN at the searches' cutoff, in our DFT code (111 atoms): 836 s on 4 vCPUs (AMD EPYC 9755).", "single points in HSE06, then DD-PBE0, with the search for lower states, in our DFT code, 10 runs (111 atoms): 17 to 44 s each on one H100.", "relaxations of the film with the guest taken out, in r²SCAN at the searches' cutoff, in our DFT code, 2 runs (110 atoms): 718 to 815 s each on 4 vCPUs (AMD EPYC 9755).", "single points in r²SCAN, with the search for lower states, in our DFT code, 2 runs (110 atoms): 402 to 729 s each on 8 vCPUs (AMD EPYC 9755).", "the free atom in r²SCAN, in our DFT code (1 atoms): 185 s on 8 vCPUs (AMD EPYC).", "the free atom in r²SCAN+rVV10, in our DFT code (1 atoms): 380 s on 8 vCPUs (AMD EPYC).", "the free atom in PBEsol, in our DFT code (1 atoms): 100 s on 8 vCPUs (AMD EPYC).", "the free atom in HSE06, in our DFT code (1 atoms): 107 s on 8 vCPUs (AMD EPYC).", "the free atom in DD-PBE0, in our DFT code (1 atoms): 73 s on 8 vCPUs (AMD EPYC).", "the guest's own crystal, relaxed in r²SCAN, in our DFT code (4 atoms): 27 s on 8 vCPUs (AMD EPYC).", "the guest's own crystal, relaxed in r²SCAN+rVV10, in our DFT code (4 atoms): 42 s on 8 vCPUs (AMD EPYC).", "the guest's own crystal, relaxed in PBEsol, in our DFT code (4 atoms): 17 s on 8 vCPUs (AMD EPYC)."]}